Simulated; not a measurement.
{"formula": "YZrIn2", "space_group": "Pmmm", "property": "Bader charges", "method": {"name": "r²SCAN, with Bader's analysis of the density", "program": "our DFT code", "known_error": "In our tests on over 100 crystals, our DFT code's and VASP's mean charges of an element differed by 0.01 e in the median, and by about 0.3 e at most, in perchlorates, where our DFT code's match a calculation with all the electrons."}, "notes": ["A Bader charge is not an oxidation state: in a salt it's usually smaller, and in an alloy it also counts how the atoms share the space.", "Our own script averages the atoms' charges, and gives any maximum of the density on a bond between two like atoms of a non-metal or metalloid to those atoms.", "Electrons between the atoms, as in an electride, count as an atom's unless the density has a maximum there.", "The remaining notes are on the crystal's structure and ground state.", "r²SCAN can give a metal moments that are too large, or that the real one lacks, and can choose the wrong order."], "caution": "The crystal's structure or ground state is in some doubt; see the notes after the results.", "values": {"mean_charges_e": {"Y": 1.3, "Zr": 0.87, "In": -1.08}, "mean_basin_volumes_Å3": {"Y": 18.1, "Zr": 19.6, "In": 29.2}}, "structure": {"cell": {"a": 3.265, "b": 4.415, "c": 6.668}, "sites": [["Y", "1a", 0, 0, 0], ["Zr", "1c", 0, 0, 0.5], ["In", "2t", 0.5, 0.5, 0.2671]], "relaxed_in": "r²SCAN", "starting_structure": "a calculated one from the Alexandria database"}, "ground_state": {"method": "r²SCAN", "program": "our DFT code", "energy_above_hull_meV_per_atom": 43, "magnetic_order": "antiferromagnetic", "kind_of_order_is_decided_in_this_method": false}, "notes_on_the_results": {"notes": ["The remaining notes are on the crystal's structure and ground state.", "The magnetic order is undecided, since the lowest states are too close to rank with confidence."]}, "run_times": {"this_property": ["Our DFT code, r²SCAN single point with Bader charges (8 atoms, 1,152 k-points, spin-polarised): 58 s on 16 vCPUs (Intel Xeon)."]}}